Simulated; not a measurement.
{"formula": "Ba2H2Se", "space_group": "P-3m1", "property": "spin–orbit splittings at the band edges", "method": {"name": "r²SCAN with spin–orbit coupling", "program": "dft", "known_error": "In our tests on 11 semiconductors with no atom heavier than tellurium, r²SCAN's split-off energies were typically 5% under the measured ones (in Carrier and Wei, arXiv:cond-mat/0403409), while its gaps are usually too narrow, and its spin splittings have had only one test against measurement (Sakano et al., arXiv:1205.3005)."}, "notes": ["The bands, and so the gap, were made self-consistent with spin–orbit coupling, with no atom moved.", "The crystal has an inversion, which with time reversal keeps every level twofold, so no band's spins are split.", "The remaining notes are on the crystal's structure and ground state.", "The gap in r²SCAN+rVV10 is typically 20 to 30% too narrow, by our tests."], "caution": "Some of these results are doubtful; see the notes after them.", "values": {"r²SCAN_gap_without_the_coupling_eV": 2.33, "r²SCAN_gap_with_the_coupling_eV": 2.31, "valence_top_at": "Γ", "conduction_bottom_at": "M", "valence_spin_splitting_meV": 0, "valence_spin_splitting_coefficient_α_eV_Å": 0, "conduction_spin_splitting_meV": 0, "conduction_spin_splitting_coefficient_α_eV_Å": 0}, "structure": {"cell": {"a": 4.565, "c": 7.487}, "sites": [["Ba", "2d", "1/3", "2/3", 0.2585], ["H", "2d", "1/3", "2/3", 0.6194], ["Se", "1a", 0, 0, 0]], "relaxed_in": "r²SCAN+rVV10", "starting_structure": "a calculated one from the Alexandria database"}, "ground_state": {"method": "r²SCAN+rVV10", "program": "dft", "energy_above_hull_meV_per_atom": 40, "magnetic_order": "none"}, "notes_on_the_results": {"notes": ["Without the coupling, the valence edge at Γ has three levels within 456 meV. With it, the second pair of levels there lies 373 meV lower than the first, and the third 609 meV lower. The closest fit to one threefold level has a split-off energy of 296 meV. That doesn't count as a value, since levels so far apart may be unrelated, and fit by chance.", "Without the coupling, the conduction edge isn't a threefold level that lies clear of the other bands, so it gets no split-off energy."]}, "run_times": {"this_property": ["r²SCAN single point, 2 runs (5 atoms): 3 s (75 k-points) and 3 s (320 k-points) on 4 vCPUs (AMD EPYC).", "r²SCAN single point with band energies, 2 runs (5 atoms, 75 k-points): 3 s (bands at 21 k-points) and 4 s (bands at 68 k-points) on 4 vCPUs (AMD EPYC).", "r²SCAN+SOC single point with band energies (5 atoms, 75 k-points, with a search for the band edges over many further k-points): 7 s on 16 vCPUs (Intel Xeon).", "Together these used 2.7 vCPU-minutes."]}}